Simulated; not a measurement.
{"formula": "Ca2Ir2Cu", "space_group": "Immm", "property": "Mössbauer parameters", "of": {"nucleus": "193Ir"}, "method": {"name": "r²SCAN", "program": "dft", "known_error": "These runs use's own PAW data, which differ from the ground state's."}, "notes": ["Spin–orbit coupling is left out, which can move the gradients at and beside Ir. In our tests it moved some heavy elements' by next to nothing, and Bi's in Bi₂Se₃ by over half."], "structure": {"cell": {"a": 4.446, "b": 5.031, "c": 8.973}, "sites": [["Ca", "4i", 0, 0, 0.3075], ["Ir", "4g", 0, 0.2561, 0], ["Cu", "2b", 0, 0.5, 0.5]], "relaxed_in": "r²SCAN", "starting_structure": "a calculated one from the Alexandria database"}, "values": {"sites": {"Ir": {"isomer_shift_mm_per_s": 2.12, "quadrupole_splitting_mm_per_s": 1.66, "Vzz_1e21_V_per_m2": 10.6, "asymmetry": 0.26, "Vzz_axis": "along c"}}}, "ground_state": {"method": "r²SCAN", "program": "dft", "energy_above_hull_meV_per_atom": 1, "magnetic_order": "none"}, "notes_on_the_results": {"notes": ["The parameters are for atoms at rest. Velocities are for the γ ray of 73 keV. The splitting has the sign of eQVzz, for the ground level's tabulated quadrupole moment Q of +751 mb (Stone, IAEA, INDC(NDS)-0833, 2021).", "At Ir, a coarser mesh of k-points changes the quadrupole splitting by 0.24 mm/s.", "By Löwdin's projections in the DFT code, Ir's d orbitals hold 8.13 electrons, and dxy + dx²−y² − (dxz + dyz)/2 − dz² is −0.32, with z along the axis of Vzz. These counts move charge from anions to cations, so they compare only between sites with like neighbours, and to about 0.03 electron. A positive imbalance makes Vzz more positive, but uneven p orbitals, which aren't counted, often outweigh it.", "The isomer shift is against Ir metal, from the density at the nucleus by a straight line that is fitted to the measured shifts of 7 sites. So few sites make the known error itself unsure, and five of them are complex ions, which we calculated in salts of our own choice."]}, "run_times": {"this_property": ["r²SCAN single point with electric field gradients (5 atoms, 3,888 k-points): 35 s on 4 vCPUs (Intel Xeon).", "r²SCAN single point with electric field gradients on a coarser k-mesh as a check (5 atoms, 2,000 k-points): 38 s on 4 vCPUs (Intel Xeon).", "r²SCAN single point (5 atoms, 864 k-points): 18 s on 4 vCPUs (AMD EPYC).", "Together these used 6.1 vCPU-minutes."]}}